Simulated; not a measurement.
{"formula": "Rb3NaNp2Te6", "space_group": "C2/m", "property": "Bader charges", "method": {"name": "r²SCAN+rVV10, with Bader's analysis of the density", "program": "our DFT code", "known_error": "In our tests on over 100 crystals, our DFT code's and VASP's mean charges of an element differed by 0.01 e in the median, and by about 0.3 e at most, in perchlorates, where our DFT code's match a calculation with all the electrons."}, "notes": ["A Bader charge is not an oxidation state: in a salt it's usually smaller, and in an alloy it also counts how the atoms share the space.", "Our own script averages the atoms' charges, and gives any maximum of the density on a bond between two like atoms of a non-metal or metalloid to those atoms.", "The values leave out spin–orbit coupling.", "The remaining notes are on the crystal's structure and ground state.", "A partly filled 5f shell has several states in r²SCAN, and a calculation can end in one that is up to 0.1 eV per atom above the lowest, with another gap and another ranking of the magnetic orders.", "The ground state's moments on neptunium are the spins alone, without the orbital moments that spin–orbit coupling brings. The real moments on neptunium, and their order, may be quite different, or they may vanish.", "With moments on an open 5f shell, the gap in r²SCAN+rVV10 was typically one to two thirds of HSE06's in our tests, both without spin–orbit coupling, which may narrow them.", "With spin–orbit coupling a gap in r²SCAN+rVV10 is usually too narrow, so it needn't be nearer the real one than the gap without.", "r²SCAN+rVV10 can choose the wrong magnetic order, or give one to a crystal that really has none."], "caution": "The crystal's structure or ground state is in some doubt; see the notes after the results.", "structure": {"cell": {"a": 7.925, "b": 13.712, "c": 8.767, "beta": 107.39}, "sites": [["Rb", "2a", 0, 0, 0], ["Rb", "4g", 0, 0.3427, 0], ["Na", "2d", 0, 0.5, 0.5], ["Np", "4h", 0, 0.1677, 0.5], ["Te", "4i", 0.2142, 0, 0.698], ["Te", "8j", 0.2449, 0.3231, 0.7037]], "relaxed_in": "r²SCAN+rVV10", "starting_structure": "a calculated one from the Alexandria database"}, "values": {"mean_charges_e": {"Rb": 0.78, "Na": 0.85, "Np": 1.74, "Te": -1.11}, "mean_basin_volumes_Å3": {"Rb": 30.1, "Na": 10.4, "Np": 22.6, "Te": 51.4}}, "ground_state": {"method": "r²SCAN+rVV10", "program": "our DFT code", "energy_above_hull_meV_per_atom": 27, "magnetic_order": "antiferromagnetic"}, "notes_on_the_results": {"notes": ["The remaining notes are on the crystal's structure and ground state.", "The ground state's band edges weren't searched for again with spin–orbit coupling, so its gap with that may be too wide."]}, "run_times": {"this_property": ["Our DFT code, r²SCAN+rVV10 single point with Bader charges (24 atoms, 48 k-points, spin-polarised): 19 min on 32 vCPUs (Intel Xeon)."]}}